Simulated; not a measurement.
{"formula": "Mg2PtZn6", "space_group": "C2/m", "property": "Bader charges", "method": {"name": "r²SCAN, with Bader's analysis of the density", "program": "our DFT code", "known_error": "In our tests on over 100 crystals, our DFT code's and VASP's mean charges of an element differed by 0.01 e in the median, and by about 0.3 e at most, in perchlorates, where our DFT code's match a calculation with all the electrons."}, "notes": ["Sites are numbered by element in the order of the structure's list, and are given only where an element's atoms differ by 0.05 e or more.", "A Bader charge is not an oxidation state: in a salt it's usually smaller, and in an alloy it also counts how the atoms share the space.", "Our own script averages the atoms' charges, and gives any maximum of the density on a bond between two like atoms of a non-metal or metalloid to those atoms.", "Electrons between the atoms, as in an electride, count as an atom's unless the density has a maximum there.", "The values leave out spin–orbit coupling."], "caution": "The crystal's structure or ground state is in some doubt; see the notes after the results.", "structure": {"cell": {"a": 8.903, "b": 4.977, "c": 6.531, "beta": 99.58}, "sites": [["Mg", "4i", 0.3339, 0, 0.9137], ["Pt", "2a", 0, 0, 0], ["Zn", "4i", 0.1925, 0, 0.3846], ["Zn", "8j", 0.0737, 0.2512, 0.6874]], "relaxed_in": "r²SCAN", "starting_structure": "a calculated one from the Alexandria database"}, "values": {"mean_charges_e": {"Mg": 1.59, "Pt": -2.11, "Zn": -0.18}, "charges_of_unlike_sites_e": {"Zn1": 0.0, "Zn2": -0.27}, "mean_basin_volumes_Å3": {"Mg": 6.4, "Pt": 30.2, "Zn": 16.6}}, "ground_state": {"method": "r²SCAN", "program": "our DFT code", "energy_above_hull_meV_per_atom": 67, "magnetic_order": "none"}, "notes_on_the_results": {"notes": ["The remaining notes are on the crystal's structure and ground state.", "Started from a learned potential's guess instead, DFT relaxes the crystal into another form, with space group C2/m and 15.78 Å³ per atom, which is 6 meV per atom lower, and which the energy above the hull doesn't count."]}, "run_times": {"this_property": ["Our DFT code, r²SCAN single point with Bader charges (9 atoms, 600 k-points): 13 s on 16 vCPUs (AMD EPYC)."]}}